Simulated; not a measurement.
{"formula": "Li3Ba6I14", "space_group": "P3", "property": "electric field gradients and quadrupole couplings", "method": {"name": "r²SCAN+rVV10", "program": "dft", "known_error": "In our tests on 74 crystals, 83 quadrupole couplings of various elements lay typically 10% from the measured ones, and within 25% four times in five, though small ones can be far off."}, "notes": ["The gradients are for atoms at rest. Vzz is the tensor's principal value of largest size. A coupling is the size of eQVzz/h, for the isotope's tabulated quadrupole moment Q (Stone, IAEA, INDC(NDS)-0833, 2021). A site's number counts its element's sites in the structure's order.", "Spin–orbit coupling is left out, which can move the gradients at and beside I. In our tests it moved some heavy elements' by next to nothing, and Bi's in Bi₂Se₃ by over half."], "caution": "Some of these results are doubtful; see the notes after them.", "structure": {"cell": {"a": 12.366, "c": 6.85}, "sites": [["Li", "1a", 0, 0, 0], ["Li", "1b", "1/3", "2/3", 0.4947], ["Li", "1c", "2/3", "1/3", 0.1503], ["Ba", "3d", 0.0355, 0.4658, 0.9011], ["Ba", "3d", 0.2978, 0.1988, 0.4069], ["I", "1a", 0, 0, 0.613], ["I", "1b", "1/3", "2/3", 0.1082], ["I", "3d", 0.0817, 0.2355, 0.1319], ["I", "3d", 0.178, 0.7464, 0.6292], ["I", "3d", 0.428, 0.2487, 0.9064], ["I", "3d", 0.5141, 0.0946, 0.3904]], "relaxed_in": "r²SCAN+rVV10", "starting_structure": "a calculated one from the Alexandria database"}, "values": {"sites": {"Li1": {"Vzz_1e21_V_per_m2": 0.01}, "Li2": {"Vzz_1e21_V_per_m2": 0.0}, "Li3": {"Vzz_1e21_V_per_m2": -0.01}, "Ba1": {"Vzz_1e21_V_per_m2": 4.82, "asymmetry": 0.28, "isotope": "137Ba", "quadrupole_coupling_size_MHz": 27.5, "highest_NQR_line_MHz": 13.9}, "Ba2": {"Vzz_1e21_V_per_m2": 4.59, "asymmetry": 0.21, "isotope": "137Ba", "quadrupole_coupling_size_MHz": 26.2, "highest_NQR_line_MHz": 13.2}, "I1": {"Vzz_1e21_V_per_m2": -1.98, "asymmetry": 0.0, "Vzz_axis": "along c (towards a neighbouring Li)", "isotope": "127I", "quadrupole_coupling_size_MHz": 32.9, "highest_NQR_line_MHz": 9.86}, "I2": {"Vzz_1e21_V_per_m2": -1.72, "asymmetry": 0.0, "Vzz_axis": "along c (towards a neighbouring Li)", "isotope": "127I", "quadrupole_coupling_size_MHz": 28.5, "highest_NQR_line_MHz": 8.56}, "I3": {"Vzz_1e21_V_per_m2": -8.37, "asymmetry": 0.85, "Vzz_axis": "at 59° to its shortest bond (to Li)", "isotope": "127I", "quadrupole_coupling_size_MHz": 139, "highest_NQR_line_MHz": 37.7}, "I4": {"Vzz_1e21_V_per_m2": -8.91, "asymmetry": 0.75, "Vzz_axis": "at 61° to its shortest bond (to Li)", "isotope": "127I", "quadrupole_coupling_size_MHz": 148, "highest_NQR_line_MHz": 40.9}, "I5": {"Vzz_1e21_V_per_m2": -8.65, "asymmetry": 0.66, "Vzz_axis": "at 60° to its shortest bond (to Li)", "isotope": "127I", "quadrupole_coupling_size_MHz": 144, "highest_NQR_line_MHz": 40.3}, "I6": {"Vzz_1e21_V_per_m2": -7.07, "asymmetry": 0.77, "Vzz_axis": "at 56° to its shortest bond (to Li)", "isotope": "127I", "quadrupole_coupling_size_MHz": 118, "highest_NQR_line_MHz": 32.3}}}, "ground_state": {"method": "r²SCAN+rVV10", "program": "dft", "energy_above_hull_meV_per_atom": 31, "magnetic_order": "none"}, "notes_on_the_results": {"notes": ["By Löwdin's projections, I3's p orbital along the axis of Vzz holds 1.85 electrons, and the two across it 1.80 each on average; I4's p orbital along the axis of Vzz holds 1.85 electrons, and the two across it 1.80 each on average; I5's p orbital along the axis of Vzz holds 1.85 electrons, and the two across it 1.78 each on average. These counts move charge from anions to cations, so they compare only between sites with like neighbours, and to about 0.03 electron. In our tests an imbalance of under 0.2 electron followed the gradient poorly.", "At Li2, Vzz is under 0.005 in size, and is counted as zero.", "At Li1, Li3, Ba1 and Ba2, a coarser mesh of k-points may change the gradient by up to a quarter, or by 0.04 × 10²¹ V/m² where it is small.", "At Li1 the asymmetry comes out as 0.00, and 7Li's coupling and highest NQR line as 0.0093 and 0.0047 MHz. Only Vzz is given as a value, and it shows only that the gradient is near zero, since in a metal so small a one may be mostly the k-mesh's noise.", "At Li3 the asymmetry comes out as 0.00, and 7Li's coupling and highest NQR line as 0.0075 and 0.0038 MHz. Only Vzz is given as a value, and it shows only that the gradient is near zero, since in a metal so small a one may be mostly the k-mesh's noise.", "Where the asymmetry is near 1, Vzz's sign and axis say little.", "The remaining notes are on the crystal's structure and ground state.", "The ground state's Fermi level lies about 0.3 eV above a gap of about 3.6 eV, with 1 electron between them for every 23 atoms. A functional without exact exchange, or a high symmetry, can spread out a carrier that the real crystal traps.", "In our runs, under 1% of the halogen-rich crystals that began from a measured structure were metals without moments. So the real crystal may distort, split its valences or take moments, and have a gap, though HSE06 seldom opened one in such a metal's own structure."]}, "run_times": {"this_property": ["r²SCAN+rVV10 single point with electric field gradients, 2 runs (23 atoms): 80 s (128 k-points) and 2.0 min (252 k-points) on 16 vCPUs (Intel Xeon).", "r²SCAN+rVV10 single point (23 atoms, 128 k-points): 2.0 min on 16 vCPUs (Intel Xeon).", "Together these used 86 vCPU-minutes."]}}